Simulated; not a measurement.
{"formula": "BaTe", "space_group": "Fm-3m", "property": "point defect", "of": {"defect": "F on Te's site"}, "method": {"name": "DD-RSH-CAM supercell at one k-point, with the atoms held where r²SCAN+rVV10 left them after a search in PBEsol, and corrected for its size", "program": "VASP 6.6.1, with our DFT code for the band gap and the permittivities, and pydefect 0.10.1 for the correction", "known_error": "Seventeen donors' levels were 0.19 eV from measured ones on average, but the six deeper than 0.1 eV were 0.4 off and the worst 1.7."}, "notes": ["Charges from +1 to −1 were calculated, in a supercell of 54 atoms whose images lie 14.9 Å apart. There, at one mean-value k-point, away from Γ, VASP relaxed ten defect structures with PBEsol, and then, with r²SCAN+rVV10, the best at each charge that the defect held. A relaxation stops, often at its first step in the second functional, once it is predicted to gain under 4 meV more in the first or 8 meV in the second, and that gain is counted. One that runs out of steps may have up to 50 meV left. The size correction (after Kumagai and Oba) uses a static permittivity of 11.1.", "Only the nearest neighbours are listed, so longer bonds may be left out.", "A shallow level's depth isn't the hybrid's own, since the model takes its mass and permittivity from the study in r²SCAN.", "The remaining notes are on the crystal's structure and ground state.", "The gap in r²SCAN+rVV10 is typically 20 to 30% too narrow, by our tests.", "With spin–orbit coupling a gap in r²SCAN+rVV10 is usually too narrow, so it needn't be nearer the real one than the gap without."], "caution": "Some of these results are doubtful; see the notes after them.", "structure": {"cell": {"a": 7.016}, "sites": [["Ba", "4a", 0, 0, 0], ["Te", "4b", 0.5, 0.5, 0.5]], "relaxed_in": "r²SCAN+rVV10", "starting_structure": "a measured one from the Crystallography Open Database"}, "values": {"host_band_gap_eV": 2.76, "stable_charges": [1, 0], "transition_levels": [{"charges": "+1/0", "above_valence_band_eV": 2.72, "below_conduction_band_eV": 0.04, "kind": "shallow donor"}]}, "ground_state": {"method": "r²SCAN+rVV10", "program": "our DFT code", "energy_above_hull_meV_per_atom": 0, "magnetic_order": "none"}, "notes_on_the_results": {"notes": ["VASP then ran DD-RSH-CAM on two of the defect's structures and on the perfect cell, with the atoms held. Those are the states that were stable in r²SCAN or might become so, and the hybrid hasn't tested any other charge. The valence-band top is the perfect cell's highest level, moved by r²SCAN's step from its k-point to the true top, and the gap of 2.8 eV is DD-RSH-CAM's by our DFT code. These values leave out spin–orbit coupling, which narrows the ground state's gap by 0.26 eV. DD-RSH-CAM's share of exact exchange falls from 100% at short range to 19% at long range, which is the inverse of the crystal's electronic permittivity, and is half way between at 0.4 Å.", "As the Fermi level rises through the gap, the defect's charge goes from +1 to 0. (+1/0) is shallow: no deeper state of its electron was found, and a hydrogen-like model with a calculated band mass of 0.36 free-electron masses binds it by roughly 0.04 eV. No negative state was found to be stable in the gap.", "Counting from the valence-band top, the study from r²SCAN+rVV10's energies, in HSE06's gap of 2.3 eV, has (+1/0) shallow, about 0.04 eV from the conduction-band bottom by a hydrogen-like model.", "At a charge of +1, it has 3 Ba at 2.73 Å, where Te had 6 Ba at 3.51 Å (of which 3 Ba are now 4.57 Å away), and lies 1.2 Å off the site.", "In DD-RSH-CAM some of the charge is in a band at a charge of 0, so that state is left out.", "At a charge of −1 the extra electrons spread widely from each of the search's usual starting structures that settled in PBEsol, whose conduction band lies too low. So three distorted starting structures were relaxed again at a k-point where that band lies 0.22 eV higher. None gave a settled structure with those electrons localised in the gap. A DX centre isn't ruled out.", "These further numbers aren't settled. A state at a charge of 0 isn't counted, since some of the charge is in a band. If it is counted, then by DD-RSH-CAM's own states, at +1 and 0, (+1/0) lies 0.05 eV below the conduction-band bottom. The energy of so spread an electron depends on the cell. At its one k-point, the perfect crystal's lowest empty level lies 0.32 eV above the conduction-band bottom, and the electron gains up to 0.25 eV by exchange with itself."]}, "run_times": {"this_property": ["Our DFT code, r²SCAN DFPT permittivity and Born charges with their ground state (2 atoms, 6×6×6 k-mesh, further k-points of its own for the field's response): 15 s on 4 vCPUs (Intel Xeon).", "Our DFT code, RPA@r²SCAN dielectric matrix at one q-point with its ground state (2 atoms, 2×2×2 k-mesh, 775 empty bands, 150 eV screening cutoff): 5 s on 4 vCPUs (AMD EPYC).", "Our DFT code, DD-RSH-CAM single point (2 atoms, 5×5×5 k-mesh): 5 s on 16 vCPUs (AMD EPYC).", "Our DFT code, DD-RSH-CAM's screened stand-in single point with band energies (2 atoms, 5×5×5 k-mesh, bands at 1 k-point): 33 s on 16 vCPUs (Intel Xeon).", "Our DFT code, r²SCAN single point, 2 runs (2 atoms): 5 s (5×5×5 k-mesh) and 5 s (432 k-points) on 4 vCPUs (AMD EPYC).", "Our DFT code, r²SCAN single point with band energies, 4 runs (2 atoms): from 3 s (5×5×5 k-mesh, bands at 12 k-points) to 5 s (6×6×6 k-mesh, bands at 4 k-points) on 4 vCPUs, summing to 16 s.", "Our DFT code, HSE06 single point with band energies (2 atoms, 5×5×5 k-mesh, bands at 1 k-point): 9 s on 16 vCPUs (AMD EPYC).", "Our DFT code, r²SCAN DFPT Γ-point phonons, permittivity and Born charges with their ground state (2 atoms, 6×6×6 k-mesh, further k-points of its own for the field's response): 11 s on 4 vCPUs (Intel Xeon 6975P-C).", "pydefect, finite-size charge corrections, 9 runs: 2 to 6 s each on 4 vCPUs, summing to 29 s.", "Its runs, timed or not, include those on the perfect crystal, and the semilocal search for the defect's structures."]}}